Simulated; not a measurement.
{"material": "amorphous Si₄₈N₄₀C₁₂ at 2.466 g/cm³", "family": "covalent amorphous films", "design": {"base": "Si", "second": "N", "second_percent": 40, "third": "C", "third_percent": 12, "fourth": null, "fourth_percent": 0, "packing": 86}, "nominal_atomic_percent": {"C": 12.0, "N": 40.0, "Si": 48.0}, "method": "One cell of this glass, which learned potentials quenched from the melt and DFT then relaxed. One cell's values scatter about the glass's. Springs hindered gas molecules from forming while it was hot, and where there is Si they also hinder any O from bonding to C or H. The density is an input. So fast a quench leaves far more dangling bonds than a real film has, and the composition may really crystallise or unmix. VASP then calculated the cells in r²SCAN+rVV10 at one k-point, without spin. A cell counts as relaxed if no force is over 0.15 eV/Å. A learned potential proposes how the ions follow a strain or a field, and directions in which it slides are pinned. That can leave one cell's modulus a fifth too high. The moduli are Voigt's averages, an upper bound. Neighbours are counted within 0.4 Å of the sum of their covalent radii but not across four-membered rings, and their means are over the atoms other than hydrogen. The mean bond length averages each kind of bond's median, and leaves out bonds to hydrogen. The formation energy is from the elements' crystals and molecules, whose runs had their own cutoff and k-meshes, with no correction. The electrons' responses are plain r²SCAN's. The spectrum is of independent electrons on a finer mesh, with the empty bands raised by HSE06's shift. The index is at 633 nm, from ε∞ in a finite field, with that spectrum's dispersion. A defect's absorption can pull a cell's index below √ε∞.", "check_against_measurements": {"summary": "Against measurements on deposited films, at their measured densities, this method's mean error, and its root-mean-square error in a change, were: Young's modulus 15% high and 31% (9 cases, and 4 with no value); index 31% high and 76% (10 cases, and 7 with no value); dielectric constant κ 4% low and 23% (13 cases, and 1 with no value). Over amorphous materials of all sorts, they were 1% high and 2% for 50 bond lengths, and 1% high and 13% for 53 coordination numbers. The index did no better than predicting no change. No formation energy or thermal conductivity was compared.", "properties": {"Young's modulus": {"bar": "missed, with an error in a change of 31%, against a bar of 22% and 143% for predicting no change", "least_change_taken_as_resolved": "37%"}, "dielectric constant κ": {"bar": "missed, with an error in a change of 23%, against a bar of 15% and 40% for predicting no change", "least_change_taken_as_resolved": "27%"}, "mean bond length": {"bar": "missed, with an error in a change of 2.7% among films, against a bar of 2% and 22% for predicting no change", "least_change_taken_as_resolved": "4%"}, "mean coordination number": {"bar": "missed, with an error in a change of 13% (15% among films), against a bar of 10% and 69% for predicting no change", "least_change_taken_as_resolved": "17%"}}, "failed": {"refractive index": "an error in a change of 76%, against a bar of 3.5% and 18% for predicting no change"}}, "atoms_in_the_cell": {"C": 12, "N": 40, "Si": 48}, "density_g_per_cm3": 2.466, "youngs_modulus_gpa": 187.618, "mean_coordination": 3.54, "mean_bond_length_angstrom": 1.843, "formation_energy_ev_per_atom": -0.608, "pressure_gpa": -7.615, "static_dielectric_constant": 9.575, "refractive_index": 2.44, "bulk_modulus_gpa": 94.475, "shear_modulus_gpa": 80.246, "electronic_dielectric_constant": 4.958, "hse06_gap_between_levels_at_gamma_ev": 1.64, "failures": [], "structure_from_the_learned_potential": {"cubic_cell_side_angstrom": 11.139, "positions_angstrom": {"C": [[1.543, 2.185, 10.433], [8.281, 4.749, 10.239], [10.08, 7.365, 10.531], [6.808, 4.342, 4.723], [3.804, 4.532, 3.636], [10.466, 0.626, 10.209], [0.259, 4.745, 0.096], [9.16, 4.363, 2.335], [10.728, 3.769, 8.248], [2.603, 4.597, 8.925], [5.373, 10.201, 5.749], [2.045, 0.101, 0.987]], "N": [[2.49, 8.451, 1.988], [5.039, 11.059, 8.952], [2.903, 0.454, 5.669], [8.753, 10.337, 8.398], [4.75, 4.44, 6.635], [0.201, 1.91, 4.818], [2.376, 1.977, 3.247], [4.17, 6.958, 8.419], [2.002, 7.1, 10.656], [0.122, 9.126, 8.614], [1.38, 4.609, 5.831], [3.25, 6.727, 5.806], [5.535, 3.204, 9.119], [0.864, 10.639, 3.363], [6.607, 7.074, 10.244], [6.764, 0.667, 7.112], [1.015, 8.19, 4.483], [7.745, 4.061, 7.436], [4.388, 6.592, 0.977], [6.177, 4.787, 1.165], [0.98, 1.431, 7.504], [0.393, 6.601, 1.971], [9.715, 4.074, 5.33], [8.537, 2.134, 3.6], [0.881, 6.5, 8.199], [8.288, 2.365, 0.781], [8.872, 7.391, 8.284], [4.15, 8.817, 10.365], [4.982, 1.955, 4.721], [6.37, 8.881, 8.193], [0.214, 10.436, 6.128], [8.045, 1.957, 9.19], [10.88, 1.65, 1.924], [3.664, 10.669, 3.454], [2.572, 10.412, 8.077], [9.393, 1.601, 6.769], [0.786, 4.13, 3.203], [8.055, 9.002, 6.0], [2.963, 4.105, 1.138], [3.653, 2.015, 7.993]], "Si": [[7.885, 4.139, 0.886], [5.898, 6.235, 0.354], [2.333, 10.185, 2.402], [0.24, 3.691, 4.841], [6.632, 4.953, 6.394], [0.395, 6.633, 0.211], [1.535, 7.299, 3.066], [2.958, 0.958, 10.827], [4.737, 1.592, 9.338], [9.356, 2.431, 2.137], [5.132, 3.697, 4.727], [10.929, 4.937, 1.994], [0.392, 2.064, 8.982], [5.793, 10.432, 7.559], [5.351, 7.987, 9.286], [8.437, 3.875, 4.09], [4.631, 6.327, 6.801], [8.229, 0.76, 4.544], [8.256, 0.83, 7.883], [9.344, 3.444, 6.937], [2.417, 3.588, 2.751], [7.255, 3.519, 9.02], [0.084, 9.661, 4.549], [6.138, 0.772, 5.459], [10.136, 10.177, 9.387], [9.185, 1.967, 10.47], [3.225, 7.87, 0.478], [3.662, 10.051, 5.125], [2.48, 6.456, 9.073], [2.607, 0.861, 7.289], [1.937, 3.944, 10.766], [8.838, 9.649, 4.546], [8.064, 8.809, 7.698], [8.46, 6.659, 9.876], [0.759, 1.223, 3.318], [6.523, 8.748, 5.069], [10.096, 4.066, 10.035], [11.008, 0.999, 6.254], [3.573, 10.303, 9.534], [4.327, 4.987, 1.81], [4.096, 3.665, 8.119], [2.509, 5.636, 4.647], [10.645, 7.513, 8.796], [1.228, 9.557, 7.338], [1.061, 4.82, 7.635], [3.508, 1.123, 4.198], [0.58, 1.03, 0.481], [2.313, 8.246, 5.726]]}}, "structure_relaxed_by_dft": {"cubic_cell_side_angstrom": 11.139, "positions_angstrom": {"C": [[1.542, 2.19, 10.439], [8.277, 4.754, 10.243], [10.067, 7.364, 10.517], [6.816, 4.324, 4.749], [3.81, 4.54, 3.624], [10.461, 0.645, 10.215], [0.256, 4.754, 0.107], [9.161, 4.351, 2.347], [10.731, 3.745, 8.265], [2.599, 4.605, 8.932], [5.364, 10.193, 5.738], [2.05, 0.138, 1.024]], "N": [[2.486, 8.44, 2.003], [5.057, 11.064, 8.961], [2.92, 0.485, 5.677], [8.751, 10.338, 8.379], [4.755, 4.447, 6.64], [0.221, 1.902, 4.812], [2.378, 1.989, 3.25], [4.153, 6.972, 8.436], [1.999, 7.103, 10.664], [0.117, 9.132, 8.612], [1.403, 4.605, 5.825], [3.25, 6.744, 5.817], [5.539, 3.227, 9.118], [0.859, 10.623, 3.367], [6.624, 7.094, 10.241], [6.771, 0.667, 7.089], [1.03, 8.172, 4.503], [7.761, 4.072, 7.446], [4.398, 6.599, 0.969], [6.173, 4.783, 1.167], [0.975, 1.413, 7.51], [0.404, 6.596, 1.983], [9.738, 4.076, 5.342], [8.565, 2.134, 3.62], [0.868, 6.498, 8.201], [8.283, 2.369, 0.781], [8.86, 7.396, 8.267], [4.148, 8.827, 10.376], [4.993, 1.947, 4.677], [6.36, 8.887, 8.18], [0.235, 10.42, 6.123], [8.037, 1.955, 9.176], [10.871, 1.641, 1.924], [3.648, 10.661, 3.471], [2.588, 10.397, 8.059], [9.397, 1.6, 6.758], [0.783, 4.128, 3.204], [8.041, 8.998, 5.959], [2.953, 4.127, 1.134], [3.649, 2.02, 8.028]], "Si": [[7.88, 4.145, 0.897], [5.906, 6.231, 0.337], [2.328, 10.184, 2.408], [0.25, 3.679, 4.841], [6.601, 4.907, 6.421], [0.39, 6.647, 0.216], [1.555, 7.285, 3.08], [2.954, 0.946, 10.831], [4.731, 1.603, 9.372], [9.356, 2.438, 2.142], [5.141, 3.681, 4.689], [10.923, 4.936, 1.998], [0.383, 2.043, 8.99], [5.785, 10.441, 7.547], [5.348, 8.002, 9.293], [8.45, 3.872, 4.105], [4.632, 6.324, 6.828], [8.254, 0.738, 4.527], [8.258, 0.83, 7.864], [9.359, 3.443, 6.945], [2.414, 3.595, 2.75], [7.256, 3.523, 9.026], [0.069, 9.648, 4.544], [6.146, 0.747, 5.436], [10.119, 10.175, 9.392], [9.164, 1.961, 10.467], [3.227, 7.876, 0.484], [3.65, 10.072, 5.146], [2.469, 6.464, 9.08], [2.611, 0.866, 7.301], [1.933, 3.953, 10.759], [8.824, 9.627, 4.485], [8.053, 8.816, 7.661], [8.44, 6.669, 9.867], [0.768, 1.211, 3.3], [6.516, 8.752, 4.996], [10.098, 4.074, 10.053], [11.016, 0.988, 6.244], [3.58, 10.317, 9.533], [4.323, 5.005, 1.806], [4.092, 3.676, 8.128], [2.524, 5.626, 4.661], [10.628, 7.524, 8.781], [1.22, 9.559, 7.349], [1.063, 4.815, 7.644], [3.505, 1.129, 4.189], [0.589, 1.048, 0.48], [2.303, 8.249, 5.747]]}}, "run_times": ["melt and quenches on learned NEPs in LAMMPS, and an anneal on PET-MAD-S 1.6, 6 runs (100 atoms): 4,615 to 4,974 s each on 4 vCPUs (AMD EPYC).", "r²SCAN+rVV10 relaxation in VASP, 6 runs (100 atoms): 380 to 2,039 s each on 16 vCPUs (AMD EPYC, Intel Xeon).", "r²SCAN response to a field in VASP, 4 runs (100 atoms): 672 to 1,537 s each on 16 vCPUs (AMD EPYC, Intel Xeon).", "r²SCAN response to a field in VASP (again, by damped steps, as the Born charges had missed their sum rule), 4 runs (100 atoms): 1,068 to 4,742 s each on 16 vCPUs (AMD EPYC, Intel Xeon).", "r²SCAN+rVV10 force constants in VASP, 4 runs (100 atoms): 480 to 621 s each on 16 vCPUs (AMD EPYC, Intel Xeon).", "r²SCAN+rVV10 elastic constants in VASP, 6 runs (100 atoms): 694 to 1,413 s each on 16 vCPUs (AMD EPYC, Intel Xeon).", "HSE06 levels in VASP, 4 runs (100 atoms): 102 to 107 s each on 16 vCPUs (AMD EPYC, Intel Xeon).", "r²SCAN optical spectrum in VASP, 4 runs (100 atoms): 254 to 529 s each on 16 vCPUs (AMD EPYC, Intel Xeon)."]}